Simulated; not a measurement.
{"formula": "GaSiAsSe", "space_group": "P3m1", "property": "electronic permittivity and Born charges", "method": {"name": "HSE06 perturbation theory, with the ions held, on the structure from r²SCAN+rVV10", "program": "dft", "known_error": "In our tests of HSE06 on 19 crystals without moments, the electronic permittivity was typically 2% from the measured one, and at worst 35% too low."}, "notes": ["The indices and the reflectance, at normal incidence, hold well below the gap and above the vibrations, and the polarisability is by Clausius and Mossotti's relation. A single permittivity is a mean over directions, and the single index and the reflectance follow from the mean electronic permittivity. The principal indices are listed lowest first, and the birefringence is their spread.", "Tensors have x along a and y in the plane of a and b, and a Born tensor is that of the atom at its site's listed position, with a row for each direction of the field.", "The structure's stability wasn't tested in HSE06."], "caution": "Some of these results are doubtful; see the notes after them.", "values": {"electronic_permittivity": 7.94, "refractive_index": 2.82, "principal_refractive_indices": [2.476, 2.975, 2.975], "birefringence": 0.499, "reflectance_below_the_gap": 0.227, "electronic_polarisability_Å3_per_formula_unit": 15.9, "electronic_permittivity_tensor": [[8.85, 0, 0], [0, 8.85, 0], [0, 0, 6.13]], "born_charges_e": [{"site": "Ga", "mean": 1.92, "tensor": [[2.34, 0, 0], [0, 2.34, 0], [0, 0, 1.07]]}, {"site": "Si", "mean": 0.87, "tensor": [[1.25, 0, 0], [0, 1.25, 0], [0, 0, 0.1]]}, {"site": "As", "mean": -0.93, "tensor": [[-1.26, 0, 0], [0, -1.26, 0], [0, 0, -0.28]]}, {"site": "Se", "mean": -1.85, "tensor": [[-2.33, 0, 0], [0, -2.33, 0], [0, 0, -0.89]]}]}, "structure": {"cell": {"a": 3.72, "c": 7.941}, "sites": [["Ga", "1a", 0, 0, 0], ["Si", "1a", 0, 0, 0.2999], ["As", "1b", "1/3", "2/3", 0.4336], ["Se", "1c", "2/3", "1/3", 0.8538]], "relaxed_in": "r²SCAN+rVV10", "starting_structure": "a calculated one from the Alexandria database"}, "ground_state": {"method": "r²SCAN+rVV10", "program": "dft", "energy_above_hull_meV_per_atom": 39, "magnetic_order": "none"}, "notes_on_the_results": {"notes": ["Those differ slightly, which adds to the error of any difference between the runs, and can by itself fail a check.", "The field's first k-mesh was too coarse, so HSE06's response is from a finer one.", "Where the gap without exact exchange is narrow or closed, as it is here, HSE06's electronic permittivity can be far off.", "The remaining notes are on the crystal's structure and ground state.", "At its size, the gap in r²SCAN+rVV10 is typically 20 to 40% too narrow, by our tests, and can be under half the real one."]}, "run_times": {"this_property": ["HSE06 single point (4 atoms, 108 k-points): 10 s on 16 vCPUs (AMD EPYC).", "HSE06 DFPT permittivity and Born charges with their ground state (4 atoms, 108 k-points): 2.9 min on 16 vCPUs (AMD EPYC).", "r²SCAN DFPT permittivity and Born charges with their ground state (4 atoms, 108 k-points): 28 s on 4 vCPUs (AMD EPYC).", "r²SCAN DFPT permittivity and Born charges with their ground state (4 atoms, 243 k-points, 1,125-point k-mesh for the density and further k-points of its own for the field's response): 61 s on 4 vCPUs (AMD EPYC).", "HSE06 DFPT permittivity and Born charges with their ground state (4 atoms, 450 k-points, further k-points of its own for the field's response): 58 s on 32 vCPUs (AMD EPYC).", "Together these used 86 vCPU-minutes."]}}